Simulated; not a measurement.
{"formula": "Bi2MnTe4", "space_group": "R-3m", "property": "relaxed structure and ground state", "method": {"name": "r²SCAN+D4", "program": "dft", "in_general": "The crystal is relaxed with density functional theory in a plane-wave PAW code, using r²SCAN+D4, with spin. That is r²SCAN, a meta-GGA functional, with the D4 correction for dispersion forces. DFT starts from a learned potential's guess (PET-MAD or PET-OMat) where that lies near the starting structure, and from the starting structure too where the guess goes far. A few collinear magnetic orders are tried wherever a moment survives, and the relaxation keeps the starting symmetry unless such an order lowers it. All this is at 0 K, for perfectly ordered crystals, without zero-point energy, spin–orbit coupling or a Hubbard U. D4 adds an attraction between pairs of atoms, whose strength goes by their elements, their numbers of neighbours and their estimated charges, and a term for triples. For many elements the pairs' strength can change abruptly with the number of neighbours, which put steps of up to 40 meV per atom in the energies of their measured crystals as we scaled the cells. Such steps turned up with Be, Na, Mg, K, Ca, Cr, Mn, Fe, Co, Ni, Rb, Sr, Tc, Ru, Pd, In, Sn, Cs, Ba, Eu, Re, Os, Tl and Pb, though seldom with some of them. Smaller ones, of up to about 7 meV per atom, also turned up with some of the other elements, most often Mo and W.", "caveats": ["Spin–orbit coupling, which is left out, may narrow or close this gap. In our tests on 266 insulators with bismuth, pooled over methods from PBE and r²SCAN to hybrids and G₀W₀, it took 0.45 eV off the gap in the median, and up to 1.7."]}, "notes": ["The dispersion term of r²SCAN+D4 can change abruptly with an atom's number of neighbours. As we scaled measured crystals' cells, this put steps of up to 36 meV per atom in the energies of some with Mn. We didn't check this crystal or its elements' references for such a step. One could make its cell and energy wrong."], "structure": {"cell": {"a": 4.317, "c": 41.935}, "sites": [["Bi", "6c", 0, 0, 0.4213], ["Mn", "3a", 0, 0, 0], ["Te", "6c", 0, 0, 0.1292], ["Te", "6c", 0, 0, 0.2964]], "relaxed_in": "r²SCAN+D4", "starting_structure": "a measured one from the Crystallography Open Database", "before_relaxation": {"space_group": "R-3m", "cell": {"a": 4.334, "c": 40.91}, "sites": [["Bi", "6c", 0, 0, 0.4249], ["Mn", "3a", 0, 0, 0], ["Te", "6c", 0, 0, 0.1333], ["Te", "6c", 0, 0, 0.2944]]}}, "values": {"volume_Å3_per_atom": 32.23, "density_g_per_cm3": 7.24, "formation_energy_eV_per_atom": -0.351, "band_gap_eV": 0.99, "least_direct_gap_eV": 1.09, "magnetic_order": "antiferromagnetic", "net_spin_moment_μB_per_formula_unit": 0.0, "largest_atomic_spin_moment_μB": 4.48}, "measured": ["Measured at an unlisted temperature: a = 4.334 Å and c = 40.910 Å (Lee et al., CrystEngComm, 2013; COD 7210230). The relaxed volume is 1.7% larger. In the measured cell, the relaxed fractional coordinates put every atom within 0.17 Å of its measured place."], "notes_on_the_results": {"notes": ["Relaxed Bi₂MnTe₄: space group R-3m, 7 atoms in the primitive cell, 32.23 Å³ per atom, 7.24 g/cm³", "Neighbours: Bi has 6 Te (3 at 3.03 and 3 at 3.29 Å) [BiTe₆ octahedron, angles 82 to 93°]. Mn has 6 Te at 2.93 Å [MnTe₆ octahedron, angles 85 to 95°]. Te1 has 3 Bi at 3.03 Å. Te2 has 3 Mn at 2.93 Å and 3 Bi at 3.29 Å.", "The strongest bonds, judged by their lengths, form layers, and the shortest contact between those is Te–Te at 4.01 Å.", "DFT ends in this structure both from the starting structure and from a learned potential's guess.", "Formation energy: −0.351 eV per atom, from rhombohedral Bi (space group R-3m), antiferromagnetic δ-Mn (space group Im-3m, not its usual form) and trigonal Te (space group P3_121).", "Magnetism: antiferromagnetic, with no net moment. Spins are parallel out to 12.95 Å, and opposed in all of the Mn–Mn pairs at 14.20 Å and in all at 14.84 Å. The spins form alternating (001) layers, 14.0 Å apart. The moments within atomic spheres, whose radii are about 0.4 of each atom's shortest bond and so grow with it, are Mn ±4.48, Te1 ±0.04 μB.", "This is the lowest state found from seven collinear starts. On the structure relaxed from parallel spins, rougher runs with fewer k-points give the states these energies in meV per Mn, by the share of Mn–Mn pairs that are opposed: this order (none at 4.32 Å, none at 7.48 Å and all at 14.25 Å), −0.4; none at 4.32 Å, none at 7.48 Å and half at 14.25 Å, −0.1; parallel, 0; 2/3 at 4.32 Å, 2/3 at 7.48 Å and 1/3 at 14.25 Å, +1.3. With each relaxed and with the full k-points, this state lies 2.0 meV per Mn below parallel spins. The list leaves out further states, from +1.5 up.", "Band gap (r²SCAN+D4): 0.99 eV, indirect. The least direct gap is 1.09 eV. That is in the zone of the magnetic cell, which is twice as large as the crystal's primitive cell and folds its bands. Spin–orbit coupling, which is left out, may narrow or close this gap. In our tests on 266 insulators with bismuth, pooled over methods from PBE and r²SCAN to hybrids and G₀W₀, it took 0.45 eV off the gap in the median, and up to 1.7."]}, "run_times": {"this_calculation": ["r²SCAN+D4 single point, 10 runs (spin-polarised): from 8 s (7 atoms, 49 k-points, light settings) to 54 s (7 atoms, 200 k-points) on 4 vCPUs, summing to 3.9 min.", "r²SCAN+D4 single point, 4 runs (spin-polarised, light settings): from 12 s (28 atoms, 25 k-points) to 35 s (28 atoms, 32 k-points) on 16 vCPUs (AMD EPYC), summing to 85 s.", "r²SCAN+D4 relaxation, 2 runs (7 atoms, 49 k-points, spin-polarised): 1.8 min (6 steps) and 2.8 min (11 steps) on 4 vCPUs (Intel Xeon).", "r²SCAN+D4 relaxation, 3 runs (spin-polarised): from 50 s (7 atoms, 200 k-points, 9 steps) to 1.8 min (7 atoms, 196 k-points, 9 steps) on 16 vCPUs, summing to 3.7 min.", "r²SCAN+D4 single point with band energies, 4 runs (14 atoms, 100 k-points, spin-polarised): from 12 s (bands at 4 k-points) to 24 s (bands at 15 k-points) on 16 vCPUs, summing to 81 s.", "Together these used 2.3 vCPU-hours."]}}